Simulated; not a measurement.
{"step": "CHC* → C2* + H*", "face": "Ru(0001)", "about": "Part of a network of reactions for the thermal atomic layer deposition of Ru on itself. The slab was cut from the crystal at rev-vdW-DF2's lattice (a = 2.711, c = 4.276 Å), and is 6.4 Å thick, with its lowest 50% of atoms held. In rev-vdW-DF2's tests of this slab with Cl, CO and an adatom, a finer k-mesh than the energies' moved an energy of adsorption by up to 0.01 eV (0.5%), a wider cell (where the site was the same) by 0.01 eV (0.6%), and more held layers by 0.07 eV (3.3%), where the percentages are of those energies' mean size.", "method": "Plane-wave PAW DFT in our DFT code. rev-vdW-DF2 made the structures and vibrations, from starts that learned potentials proposed, and r²SCAN+rVV10, optB88-vdW and RPBE are single points on those structures. optB88-vdW is close kin to rev-vdW-DF2, so their agreement shows little, and RPBE has no dispersion, so it binds large fragments too weakly. A star marks what is adsorbed. Each fragment is alone in its cell on a clean face, where a film that grows is crowded and rough. Energies are electronic, with no zero-point energy unless they say so. The slab is Ru64, with its lowest 32 atoms held, in a cell of 1.02 nm² by 22.5 Å, with a dipole correction. Its k-mesh is 2×2 shifted for structures and 3×3 shifted for energies, which are extrapolated from a Gaussian smearing of 0.2 eV. Each energy had a search for lower electronic states. rev-vdW-DF2's also tested for a magnet, and the other methods have spin only where it found one. Wavenumbers are with the slab held still, so by the reduced mass the stretch of a bond to one of its atoms is too low, by up to about half where that atom is much the lighter. Reactants and products are each at their lowest found, and apart, from runs that aren't among those timed here. Atoms count as bonded within 1.22 times the sum of their covalent radii plus 0.1 Å, and hollows of different stacking aren't told apart.", "search": "The learned potential PET-MAD began 18 scans and 40 guesses with the bonds half made, and refined the lowest, which it also tried at 24 other places. Another learned potential climbed from 32 copies of the lowest tops. DFT tried 2 of the lowest paths, and a lower one may exist. Moves between sites and conformers are taken to be faster than the step. One calculator jumped between all these structures, which is the likely cause of any warning on its trajectory's energy.", "known_errors": ["Against 15 barriers of small molecules on Ru, Rh, Ir and NiAl, derived from measurements (three are those of functionals that match molecular beams, one of them RPBE), the mean absolute error was 0.41 eV (46% of the mean size) in rev-vdW-DF2, 0.50 (55%) in r²SCAN+rVV10, 0.35 (39%) in optB88-vdW and 0.16 (18%) in RPBE. On average rev-vdW-DF2 put the 7 from the gas 0.56 eV (77%) too low, the 5 splittings on the surface 0.29 eV (31%) too low and the 3 recombinations 0.28 eV (22%) too high. In rev-vdW-DF2, 29 differences between them of over 0.2 eV (0.87 on average) were 58% off, and 86% had the right sign. So rev-vdW-DF2 missed our pass mark (0.2 eV and 25%, with differences under 50% off and 85% right in sign). RPBE met it. Trends between faces are barely tested. No measured case had a halogen, a precursor or a large ligand, or was on Mo or a silicide.", "A random 162 steps were searched again on PET-MAD alone, about three times as hard and from another seed. In rev-vdW-DF2 its top was over 0.1 eV lower (about 14% of a typical barrier) in 24, and that much higher in 11. Only 10 of the lower ones were converged saddles that lead to the products, and those were at most 0.5 eV lower.", "As a test of the program alone, VASP made r²SCAN+rVV10 single points on the same structures for 1099 steps of smaller fragments without spin. Its barriers differed from our DFT code's by a mean 0.004 eV (0.6% of their mean size), and by at most 0.03."], "outcome": "The top is a saddle that was converged on DFT's forces, with a negative curvature along its mode. DFT relaxations from its two sides gave the structures before and after it. Those could stop at 0.05 eV/Å, so either may be a shelf and no true minimum.", "top_above_the_reactants_eV": {"rev-vdW-DF2": 1.31, "r²SCAN+rVV10": 1.31, "optB88-vdW": 1.35, "RPBE": 1.37, "range": "0.06 eV, 4% of their mean size (0.04 eV without RPBE)"}, "reaction_energy_eV": {"rev-vdW-DF2": 0.48, "r²SCAN+rVV10": 0.42, "optB88-vdW": 0.52, "RPBE": 0.55, "range": "0.13 eV, 26% of their mean size (0.10 eV without RPBE)", "signs": "agree"}, "rates": {"about": "By transition-state theory, at kT/h over the highest in free energy of the top and the two sides, with no tunnelling, diffusion or count of equivalent paths. Where two fragments meet, a constant is per site, and is to be multiplied by both coverages. The adsorbate's atoms vibrate harmonically on a rigid slab, with imaginary modes and those under 50 cm⁻¹ raised to that, which understates the entropy of what is loosely bound.", "°C": [200, 300, 400], "forward": {"rev-vdW-DF2_zero_point_change_to_the_top_eV": -0.15, "rev-vdW-DF2_prefactor_over_the_top_at_300_°C_per_s": "1.2e+13", "log10_rate_constant_per_s": {"rev-vdW-DF2": [0.7, 2.9, 4.5], "r²SCAN+rVV10": [0.7, 2.9, 4.5], "optB88-vdW": [0.2, 2.6, 4.2], "RPBE": [0.0, 2.4, 4.0], "range": [0.7, 0.5, 0.5], "range_without_RPBE": [0.5, 0.3, 0.3]}}, "backward": {"rev-vdW-DF2_zero_point_change_to_the_top_eV": -0.04, "rev-vdW-DF2_prefactor_over_the_top_at_300_°C_per_s": "1.6e+13", "log10_rate_constant_per_s": {"rev-vdW-DF2": [4.7, 6.3, 7.4], "r²SCAN+rVV10": [4.1, 5.7, 6.9], "optB88-vdW": [4.7, 6.3, 7.4], "RPBE": [4.8, 6.3, 7.4], "range": [0.7, 0.6, 0.5], "range_without_RPBE": [0.6, 0.6, 0.5]}}}, "in_rev-vdW-DF2": {"apart": {"CHC*": "C to 3 Ru (×2)", "C2*": "C to 3 Ru (×2)", "H*": "H to 3 Ru"}, "along_the_path": {"before": {"eV_against_the_top_on_the_structures_mesh": -1.03, "parting_C2–H3_Å": 1.09, "bonded": "C to 3 Ru; C to 2 Ru"}, "top": {"eV_against_the_top_on_the_structures_mesh": 0.0, "parting_C2–H3_Å": 1.6, "bonded": "C to 3 Ru (×2); H to 1 Ru"}, "after": {"eV_against_the_top_on_the_structures_mesh": -0.81, "parting_C2–H3_Å": 3.23, "bonded": "C to 3 Ru (×2); H to 3 Ru"}}, "at_the_top": {"bonds_to_the_slab_Å": {"C1–Ru(s)": [2.08, 2.14, 2.14], "C2–Ru(s)": [1.98, 2.08, 2.09], "H3–Ru(s)": [1.7]}, "own_bonds_Å": {"C1–C2": 1.38}, "bader_charge_e": -0.89, "bader_charges_e": {"C1": -0.41, "C2": -0.48, "H3": -0.01}, "work_function_eV": {"clean": 5.3, "with_it": 5.3}, "d_band_centre_of_the_bonded_atoms_when_clean_eV": -1.46, "largest_move_of_a_slab_atom_Å": 0.18, "wavenumbers_cm-1": "955i 275 363 366 404 425 529 1254 1699", "structure_Å": "C1 0.00 0.00 1.41; C2 0.01 1.37 1.25; H3 -0.01 2.85 1.85; Ru(s) -1.52 0.60 0.04; Ru(s) 0.00 -1.63 0.13; Ru(s) 1.53 0.61 0.04; Ru(s) 0.00 3.02 0.16"}}, "run_times": ["a search for a fragment's poses with the learned potential PET-MAD (67 atoms): 72 s on 16 vCPUs (AMD EPYC).", "a search for a step's saddles with the learned potential PET-MAD (67 atoms): 527 s on 16 vCPUs (AMD EPYC).", "rev-vdW-DF2 search for a saddle and its ends in our DFT code, with the learned potential PET-MAD choosing the steps (67 atoms): 382 s on 16 vCPUs (AMD EPYC).", "rev-vdW-DF2 relaxation of a slab in our DFT code (64 atoms): 29 s on 16 vCPUs (AMD EPYC).", "rev-vdW-DF2 single point on a slab in our DFT code, with a search for lower electronic states, 3 runs (64 to 67 atoms): 16 to 310 s each on 16 vCPUs (AMD EPYC).", "r²SCAN+rVV10 single point on a slab in our DFT code, with a search for lower electronic states, 2 runs (64 to 67 atoms): 130 to 170 s each on 16 vCPUs (AMD EPYC).", "optB88-vdW single point on a slab in our DFT code, with a search for lower electronic states, 2 runs (64 to 67 atoms): 32 to 45 s each on 16 vCPUs (AMD EPYC).", "RPBE single point on a slab in our DFT code, with a search for lower electronic states, 2 runs (64 to 67 atoms): 24 to 36 s each on 16 vCPUs (AMD EPYC).", "searches for saddles and their ends with a learned potential, and not DFT (67 atoms): 17 s on one shared H100.", "rev-vdW-DF2 force constants of an adsorbate by finite differences in our DFT code (67 atoms): 223 s on 16 vCPUs (AMD EPYC)."]}